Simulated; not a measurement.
{"formula": "CaBiTaO6", "space_group": "P-31c", "property": "Bader charges", "method": {"name": "r²SCAN, with Bader's analysis of the density", "program": "our DFT code", "known_error": "In our tests on over 100 crystals, our DFT code's and VASP's mean charges of an element differed by 0.01 e in the median, and by about 0.3 e at most, in perchlorates, where our DFT code's match a calculation with all the electrons."}, "notes": ["A Bader charge is not an oxidation state: in a salt it's usually smaller, and in an alloy it also counts how the atoms share the space.", "Our own script averages the atoms' charges, and gives any maximum of the density on a bond between two like atoms of a non-metal or metalloid to those atoms.", "The values leave out spin–orbit coupling.", "The remaining notes are on the crystal's structure and ground state.", "The gap in r²SCAN is typically 20 to 30% too narrow, by our tests."], "values": {"mean_charges_e": {"Ca": 1.68, "Bi": 2.62, "Ta": 3.01, "O": -1.22}, "mean_basin_volumes_Å3": {"Ca": 12.7, "Bi": 12.7, "Ta": 9.1, "O": 15.4}}, "structure": {"cell": {"a": 5.43, "c": 9.923}, "sites": [["Ca", "2b", 0, 0, 0], ["Bi", "2c", "1/3", "2/3", 0.25], ["Ta", "2d", "2/3", "1/3", 0.25], ["O", "12i", 0.0148, 0.3746, 0.6383]], "relaxed_in": "r²SCAN", "starting_structure": "a calculated one from the Alexandria database"}, "ground_state": {"method": "r²SCAN", "program": "our DFT code", "energy_above_hull_meV_per_atom": 100, "magnetic_order": "none"}, "run_times": {"this_property": ["Our DFT code, r²SCAN single point with Bader charges (18 atoms, 196 k-points): 20 s on 4 vCPUs (AMD EPYC)."]}}